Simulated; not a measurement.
{"formula": "CrZn5", "space_group": "P-62m", "property": "magnetic ground state among collinear orders", "method": {"name": "r²SCAN", "program": "dft", "known_error": "On metals of V to Ni other than oxides and halides in our tests, it told rightly whether a magnet has a net moment or is an antiferromagnet in 82 of 96, made strong magnets' net moments 14% too large on average, and gave moments to 13 of 22 that have no magnetic order. Its competing phases and elements may have used any of our builds. Put on one zero, their energies agreed within 0.13 meV per atom in nine of ten, but about one magnetic run in fifty ended in another state."}, "notes": ["The moments are spins alone, and a site's is that within a sphere whose radius is about 0.4 of its atom's shortest bond.", "Moments that are too large can reverse the polarisation's sign, as they do in iron.", "r²SCAN puts the magnetic metals Cr, Fe and Co too low in energy beside many of their compounds, so one that has been made can seem unstable, most of all where that element is among its competing phases.", "In our tests r²SCAN made most magnetic metals' net moments too large, a few by over half. A weak moment can be several times too large, and even a large one may not be real."], "caution": "Some of these results are doubtful; see the notes after them.", "structure": {"cell": {"a": 4.797, "c": 4.317}, "sites": [["Cr", "1a", 0, 0, 0], ["Zn", "2c", "1/3", "2/3", 0], ["Zn", "3g", 0.3486, 0, 0.5]], "relaxed_in": "r²SCAN", "starting_structure": "a calculated one from the Alexandria database"}, "values": {"magnetic_order": "ferromagnetic", "kind_of_order_is_decided_in_this_method": true, "net_moment_μB_per_formula_unit": 4.19, "magnetisation_T": 0.57, "site_moments_μB": {"Cr": 3.67}, "spin_polarisation_at_fermi_level_percent": -4, "list_of_orders": [{"order": "parallel spins", "energy_meV_per_magnetic_atom": 0}, {"order": "spins opposed in none of the Cr–Cr pairs at 4.30 Å and 1/3 at 4.80 Å", "energy_meV_per_magnetic_atom": 49}, {"order": "spins opposed in all of the Cr–Cr pairs at 4.30 Å and 2/3 at 4.80 Å", "energy_meV_per_magnetic_atom": 96}, {"order": "spins opposed in none of the Cr–Cr pairs at 4.30 Å and 2/3 at 4.80 Å", "energy_meV_per_magnetic_atom": 106}]}, "ground_state": {"method": "r²SCAN", "program": "dft", "energy_above_hull_meV_per_atom": 62}, "notes_on_the_results": {"notes": ["By their coarse meshes of k-points, the list's energies can be several meV off.", "The polarisation is averaged over about 0.1 eV, and is negative since it favours the minority spin.", "Another structure of this formula, one from Alexandria in space group Cmmm, lies 8 meV per atom below the crystal.", "This is the lowest state found from five collinear starts. The list's distances and energies, per Cr, are from rougher runs with fewer k-points, on the structure relaxed from parallel spins. With the two compared states relaxed and with the full k-points, the best other state of short period (spins opposed in all of the pairs at 4.30 Å and 2/3 at 4.80 Å) lies 77 meV per Cr higher. An order that turns over less often, as with two layers up and two down, or unevenly, as with one spin in four, lies closer to parallel spins, at +49 meV per Cr in the rougher runs, but isn't counted as the best other state. The list leaves out further states, from +194 up."]}}